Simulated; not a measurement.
{"film": "amorphous In₂O₃", "defect": "an oxygen vacancy", "method": "Plane-wave PAW DFT in VASP 6.6.1, with the potentials In_d, Ga_d_GW, Zn, O and H, at 450 eV, in a periodic amorphous cell of about 72 metal atoms, made self-consistent at the one k-point (¼, ¼, ¼). Each run begins with a rough one in PBEsol, which in a charged cell gives a BRMIX warning, as it starts from neutral atoms. Every run is a single point at a structure that r²SCAN relaxed in our DFT code, in a cell that a learned potential had quenched. A defect's structure is a minimum from a search about one site. It needn't be the lowest there, nor its charge the stable one. The cell has one defect for about 100 O, and a uniform background cancels any charge. Its O are matched to the perfect film's by the least movement, which also names any vacant site, and a distance from the defect is from the nearest of that site and its H. The O K edge is the absorption of X-rays by one O's 1s electron, in the dipole approximation, as the mean of three polarisations. The cell is made self-consistent, without spin, with a whole 1s electron or half of one taken from that O and from the cell, in the meta-GGA r²SCAN or LAK. With that density held, the empty levels are found at four special k-points. A line's energy is its level, plus the cost in total energy of the whole hole in the same functional, plus one constant for each method, which puts crystalline ZnO's highest peak at 537.6 eV, the median of seven published spectra, which span 1.1 eV. Lines are Gaussians, 1 eV wide at half height, and there are no vibrations or excitations of a second electron. Everything is for 528 to 548 eV. The edge is where the cross-section first reaches 0.25 Mb, the mean energy is weighted by it, and a peak is a maximum that stands out by 3% of the highest. An initial-state shift is the depth of r²SCAN's 1s level with no hole, less the mean in the perfect cell. For that, the levels of the half of the atoms that lie furthest from the defect are aligned with the perfect cell's. The O is the hydroxyl's, or at a vacancy the one within 4 Å whose level the vacancy changes most, up or down. It's compared with the O at the same site of the perfect film. A film's spectrum would be the mean over all its O. The initial-state shifts aren't corrected for the charged defect's periodic images or background. In, Ga and Zn count as bonded to O within 2.65, 2.35 and 2.5 Å, and to H within 2.45, 2.2 and 2.25, and H to O within 1.3.", "film's_making": "The film is modelled by 7 cubic, periodic and stoichiometric cells of 180 atoms, with no surface and no hydrogen of their own. A learned potential cooled each from a melt, at 30 K/ps from 1,900 to 700 K, at no pressure. Most compositions were cooled more slowly, but those like this one then tend to crystallise. 5 more of this film's cells were dropped for beginning to crystallise. r²SCAN relaxed the cells to zero pressure, though a cube keeps a shear stress of about 1 GPa, and aged them: it put a vacancy (neutral, and +2) or a proton at each O, or a hydride beside each metal atom, relaxed, undid that and relaxed again, and kept any form that was over 0.04 eV lower with no O–O or metal–metal bond. A wider search can still find lower ones. A sputtered or ALD film isn't made so, and its structure may differ.", "known_errors": "At three sites in r²SCAN with a whole hole, a 3×3×3 mesh in place of the four k-points changed the cross-section by 1% on average, and moved the edge and peaks by at most 0.1 eV, though a faint peak can come or go. No larger cell was tried, and no second code has repeated a spectrum.", "lab_check": "Six measured peaks of crystalline β-Ga₂O₃, In₂O₃ and Mg(OH)₂ were compared with our nearest ones. On the scale that we had fixed beforehand, from the highest peaks of ZnO and MgO, r²SCAN's with a whole hole were 1.0 eV off on average, or 30% of the peaks' spacing, which misses our bar of 15%. That matched different peaks of MgO, so after seeing the spectra we set the scale here on ZnO alone. On it the miss is 0.5 eV (15%) with a whole hole in either functional, which is no fresh test. Half a hole does as well on the oxides, but gives no separate first peak in the hydroxide. The heights weren't checked, and we found no measured spectrum of a film like these or of a defect.", "series": "O K edges: oxygen vacancies in amorphous In₂O₃", "cell": {"name": "cell 1, site 159", "atoms_with_no_defect": "In72 O108", "side_Å": 13.46, "film's_density_g/cm³": 6.77}, "charge": "+2", "metals_about_the_vacant_site_in_the_perfect_film": "In4", "atoms_within_4_Å_of_the_defect_or_described_below,_by_their_numbers_in_this_cell,_xyz_in_Å": "the vacant site: 0.00 0.00 0.00; In 52: 1.69 -0.16 1.87; In 32: -1.28 -2.05 -0.95; O 117: -2.49 -0.64 0.33; In 8: -2.20 1.08 -0.99; O 110: -1.38 -0.30 -2.25; O 85: 1.98 1.64 0.90; O 88: -0.91 2.58 -0.22; In 59: 1.16 2.47 -0.76; O 114: -0.62 -2.76 0.82; O 116: 2.29 -0.78 -1.72; O 122: -0.03 -0.75 3.01; In 34: -1.80 -1.67 2.20; O 136: 2.41 -1.94 1.22; O 83: 1.16 1.77 -2.72; O 140: -1.96 1.88 2.55; O 164: -0.11 -2.95 -2.42; In 17: -0.47 0.93 -3.74", "O": "atom 114", "is": "the most changed O within 4 Å", "neighbours_(and_how_many_O_each_metal_has)": "In at 2.01 Å (5 O), In at 2.06 Å (5 O), In at 2.12 Å (6 O)", "from_the_defect_Å": 2.94, "in_the_perfect_film": "In at 2.05 Å (6 O), In at 2.07 Å (5 O), In at 2.11 Å (6 O)", "moved_from_there_Å": 0.3, "initial-state_shift_in_r²SCAN_eV": -0.04, "of_which_the_change_from_the_perfect_film_eV": 0.45, "absorption_in_the_perfect_film": {"cross-section_in_Mb_at_every_0.5_eV_from_528_eV": {"r²SCAN, whole hole": "0.00 0.00 0.00 0.00 0.02 0.05 0.13 0.25 0.43 0.65 0.92 1.04 0.80 0.54 0.50 0.54 0.61 0.74 0.82 0.84 0.88 0.86 0.74 0.64 0.55 0.46 0.38 0.32 0.30 0.29 0.28 0.27 0.26 0.27 0.30 0.32 0.34 0.34 0.33 0.32 0.31", "r²SCAN, half a hole": "0.00 0.00 0.01 0.02 0.05 0.10 0.16 0.26 0.37 0.58 0.92 1.10 0.89 0.66 0.57 0.57 0.67 0.76 0.84 0.96 1.09 1.09 1.01 0.90 0.79 0.65 0.49 0.42 0.40 0.38 0.34 0.31 0.31 0.33 0.36 0.38 0.38 0.37 0.35 0.33 0.33", "LAK, whole hole": "0.00 0.00 0.00 0.00 0.02 0.06 0.13 0.26 0.44 0.65 0.90 1.04 0.83 0.58 0.52 0.54 0.61 0.74 0.79 0.79 0.80 0.77 0.68 0.60 0.52 0.44 0.38 0.32 0.30 0.29 0.29 0.27 0.26 0.27 0.31 0.33 0.34 0.34 0.32 0.31 0.31"}, "peaks_in_eV_(and_Mb)": {"r²SCAN, whole hole": "533.4 (1.05), 538.1 (0.89)", "r²SCAN, half a hole": "533.4 (1.10), 538.2 (1.10), 545.8 (0.38)", "LAK, whole hole": "533.4 (1.04), 538.0 (0.80), 546.3 (0.34)"}, "edge_eV": {"r²SCAN, whole hole": 531.51, "r²SCAN, half a hole": 531.47, "LAK, whole hole": 531.47}, "mean_energy_eV": {"r²SCAN, whole hole": 538.18, "r²SCAN, half a hole": 538.36, "LAK, whole hole": 538.14}}, "absorption_with_the_defect": {"cross-section_in_Mb_at_every_0.5_eV_from_528_eV": {"r²SCAN, whole hole": "0.00 0.00 0.00 0.00 0.01 0.04 0.12 0.27 0.49 0.74 0.96 1.09 1.02 0.74 0.54 0.54 0.52 0.52 0.63 0.68 0.58 0.49 0.50 0.54 0.56 0.52 0.48 0.47 0.48 0.47 0.41 0.34 0.31 0.29 0.30 0.35 0.38 0.40 0.45 0.48 0.46", "r²SCAN, half a hole": "0.00 0.00 0.00 0.01 0.03 0.08 0.16 0.28 0.42 0.61 0.89 1.18 1.17 0.91 0.79 0.68 0.55 0.62 0.76 0.79 0.70 0.62 0.65 0.70 0.67 0.62 0.59 0.58 0.59 0.57 0.49 0.41 0.35 0.34 0.39 0.42 0.42 0.45 0.51 0.51 0.48", "LAK, whole hole": "0.00 0.00 0.00 0.00 0.01 0.05 0.15 0.32 0.54 0.76 0.93 1.05 0.99 0.71 0.54 0.54 0.52 0.52 0.62 0.64 0.52 0.45 0.47 0.51 0.52 0.50 0.46 0.45 0.46 0.45 0.41 0.35 0.31 0.28 0.30 0.36 0.39 0.41 0.44 0.46 0.42"}, "peaks_in_eV_(and_Mb)": {"r²SCAN, whole hole": "533.6 (1.10), 537.4 (0.68), 539.9 (0.56)", "r²SCAN, half a hole": "533.7 (1.22), 537.3 (0.80), 539.5 (0.70), 547.3 (0.52)", "LAK, whole hole": "533.6 (1.06), 537.3 (0.65), 539.9 (0.52), 547.4 (0.46)"}, "edge_eV": {"r²SCAN, whole hole": 531.45, "r²SCAN, half a hole": 531.4, "LAK, whole hole": 531.32}, "mean_energy_eV": {"r²SCAN, whole hole": 538.5, "r²SCAN, half a hole": 538.63, "LAK, whole hole": 538.44}}, "change_from_the_perfect_film_eV": {"edge": {"r²SCAN, whole hole": -0.07, "r²SCAN, half a hole": -0.07, "LAK, whole hole": -0.16}, "mean energy": {"r²SCAN, whole hole": 0.32, "r²SCAN, half a hole": 0.26, "LAK, whole hole": 0.3}}, "run_times": ["r²SCAN ground state, with core levels and field gradients, in VASP, 2 runs (179 to 180 atoms): 577 to 620 s each on 16 vCPUs (Intel Xeon).", "r²SCAN single point with a core hole, and its absorption at that density, in VASP, 2 runs (179 to 180 atoms): 1,729 to 2,694 s each on 16 vCPUs (AMD EPYC).", "r²SCAN single point with half a core hole, and its absorption at that density, in VASP, 2 runs (179 to 180 atoms): 1,579 to 1,860 s each on 16 vCPUs (AMD EPYC).", "LAK single point with a core hole, and its absorption at that density, in VASP, 2 runs (179 to 180 atoms): 1,532 to 2,196 s each on 16 vCPUs (AMD EPYC).", "LAK ground state, with core levels and field gradients, in VASP, 2 runs (179 to 180 atoms): 654 to 4,996 s each on 16 vCPUs (AMD EPYC, Intel Xeon)."]}